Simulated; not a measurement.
{"formula": "FeAgSb6", "space_group": "C2/m", "property": "Mössbauer parameters", "of": {"nucleus": "121Sb"}, "method": {"name": "r²SCAN+rVV10", "program": "dft", "known_error": "In our tests its isomer shifts missed 16 measured ones by 0.5 mm/s on average, and its quadrupole couplings missed 83 measured ones of various elements, three of them Sb's, by 10% in the median."}, "notes": ["The parameters are for atoms at rest. Velocities are for the γ ray of 37.13 keV. The coupling is eQVzz, for the ground level's tabulated quadrupole moment Q of −543 mb (Stone, IAEA, INDC(NDS)-0833, 2021). A site's number counts its element's sites in the structure's order.", "The hyperfine field rests on the calculated magnetic order, leaves out its orbital and dipolar parts, and isn't given as a value. At Sb in Pd₂MnSb it was 15% too large (Phys. Rev. C 13, OSTI 7362589).", "The isomer shift is against InSb, from the density at the nucleus by a straight line that is fitted to the measured shifts of 16 sites. In our tests that line put InSb itself at +0.47 mm/s, and not at zero. How well it ranks similar crystals hasn't been tested.", "Spin–orbit coupling is left out, which can move the gradients at and beside Sb. In our tests it moved some heavy elements' by next to nothing, and Bi's in Bi₂Se₃ by over half.", "The gradients are those of the magnetic state, whose order, uneven filling of the orbitals or slight distortion can give a site a gradient or an asymmetry that the structure's symmetry forbids.", "The remaining notes are on the crystal's structure and ground state.", "r²SCAN puts the magnetic metals Cr, Fe and Co too low in energy beside many of their compounds, so one that has been made can seem unstable, most of all where that element is among its competing phases.", "r²SCAN+rVV10 can give a metal moments that are too large, or that the real one lacks, and can choose the wrong order."], "structure": {"cell": {"a": 13.175, "b": 9.257, "c": 9.393, "beta": 134.16}, "sites": [["Fe", "4e", 0.25, 0.25, 0], ["Ag", "4f", 0.25, 0.25, 0.5], ["Sb", "4i", 0.1387, 0, 0.2888], ["Sb", "4i", 0.176, 0, 0.0194], ["Sb", "8j", 0.0164, 0.3441, 0.8599], ["Sb", "8j", 0.1527, 0.1591, 0.6702]], "relaxed_in": "r²SCAN+rVV10", "starting_structure": "a calculated one from the Alexandria database"}, "values": {"sites": {"Sb1": {"isomer_shift_mm_per_s": -1.74, "quadrupole_coupling_mm_per_s": 2.48, "Vzz_1e21_V_per_m2": -5.66, "asymmetry": 0.37, "Vzz_axis": "at 60° to its shortest bond (to Ag)", "contact_hyperfine_field_T": null}, "Sb2": {"isomer_shift_mm_per_s": -0.84, "quadrupole_coupling_mm_per_s": 12.02, "Vzz_1e21_V_per_m2": -27.4, "asymmetry": 0.52, "Vzz_axis": "along b", "contact_hyperfine_field_T": null}, "Sb3": {"isomer_shift_mm_per_s": -1.26, "quadrupole_coupling_mm_per_s": 8.13, "Vzz_1e21_V_per_m2": -18.5, "asymmetry": 0.27, "Vzz_axis": "towards a neighbouring Fe", "contact_hyperfine_field_T": null}, "Sb4": {"isomer_shift_mm_per_s": -1.22, "quadrupole_coupling_mm_per_s": 6.99, "Vzz_1e21_V_per_m2": -16.0, "asymmetry": 0.54, "Vzz_axis": "towards a neighbouring Fe", "contact_hyperfine_field_T": null}}, "mean_isomer_shift_mm_per_s": -1.26}, "ground_state": {"method": "r²SCAN+rVV10", "program": "dft", "energy_above_hull_meV_per_atom": 95, "magnetic_order": "ferromagnetic"}, "notes_on_the_results": {"notes": ["At Sb1 the calculation gives a contact hyperfine field of +0.5 T, counted as positive along the crystal's net spin moment.", "At Sb2 the calculation gives a contact hyperfine field of −5.0 T, counted as positive along the crystal's net spin moment.", "At Sb3 the calculation gives a contact hyperfine field of +10.7 T, counted as positive along the crystal's net spin moment.", "At Sb4 the calculation gives a contact hyperfine field of +9.9 T, counted as positive along the crystal's net spin moment.", "By Löwdin's projections, Sb2's valence shell holds 1.71 s and 3.25 p electrons, of which the p orbital along the axis of Vzz holds 1.24 electrons, and the two across it 1.00 each on average; Sb3's valence shell holds 1.74 s and 3.32 p electrons, of which the p orbital along the axis of Vzz holds 1.20 electrons, and the two across it 1.06 each on average; Sb4's valence shell holds 1.74 s and 3.32 p electrons, of which the p orbital along the axis of Vzz holds 1.19 electrons, and the two across it 1.06 each on average. These counts move charge from anions to cations, so they compare only between sites with like neighbours, and to about 0.03 electron. In our tests such counts followed large changes of a gradient, but not always those of about 10%. In a few test crystals an s electron was worth about −19 mm/s of shift, and a p electron +1."]}, "run_times": {"this_property": ["r²SCAN+rVV10 single point with electric field gradients, 2 runs (16 atoms, spin-polarised): 2.3 min (6×6×6 k-mesh) and 3.5 min (500 k-points) on 16 vCPUs (AMD EPYC).", "r²SCAN+rVV10 single point (16 atoms, 6×6×6 k-mesh, spin-polarised): 3.0 min on 16 vCPUs (AMD EPYC).", "Together these used 2.4 vCPU-hours."]}}